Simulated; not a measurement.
{"formula": "HgF2", "space_group": "Fm-3m", "property": "infrared spectrum", "method": {"name": "r²SCAN, from the harmonic vibrations at Γ and the Born charges", "program": "our DFT code", "known_error": "In our tests of r²SCAN on 200 measured infrared and Raman lines of 41 crystals, half of the frequencies were within 1.6% and nine in ten within 7%, soft ones worst, but no intensity was compared with a measurement."}, "notes": ["By symmetry, the optical modes are T2g, seen in Raman spectra alone; and T1u, seen in infrared spectra alone.", "The lines are at their harmonic, transverse frequencies. Stability away from Γ wasn't calculated. Intensities are areas, averaged over directions and for a mole of the formula as it's written. A relative one has the largest as 100, and is null where symmetry forbids the line. Only the main shares of the kinetic energy are given.", "The values leave out spin–orbit coupling.", "The remaining notes are on the crystal's structure and ground state.", "The gap of a halide in r²SCAN is typically 25 to 35% too narrow, by our tests.", "With spin–orbit coupling a gap in r²SCAN is usually too narrow, so it needn't be nearer the real one than the gap without."], "structure": {"cell": {"a": 5.547}, "sites": [["Hg", "4a", 0, 0, 0], ["F", "8c", 0.25, 0.25, 0.25]], "relaxed_in": "r²SCAN", "starting_structure": "a measured one from the Crystallography Open Database"}, "values": {"infrared_active_lines": 1, "strongest_line_cm-1": 192, "its_intensity_km_per_mol": 675, "total_intensity_km_per_mol": 675, "highest_polar_longitudinal_frequency_cm-1": 339, "lines": [{"frequency_cm-1": 192, "symmetry": "T1u", "relative_intensity": 100, "raman_active": false, "kinetic_energy": "F 84%, Hg 16%"}, {"frequency_cm-1": 243, "symmetry": "T2g", "relative_intensity": null, "raman_active": true, "kinetic_energy": "F 100%"}]}, "ground_state": {"method": "r²SCAN", "program": "our DFT code", "energy_above_hull_meV_per_atom": 0, "magnetic_order": "none"}, "repeats": [{"of": "the infrared spectrum", "report": ["Where the record gives no value, any figure that this repeat has for it isn't a value either.", "The force constants were calculated again, by displacements in VASP with r²SCAN, on the first calculation's structure, with no atom relaxed again. The highest mode lies at 243 cm⁻¹. The line at 192 cm⁻¹ moves to 191. The strengths rest on Born charges from finite fields in VASP with r²SCAN. The strongest line, at 191 cm⁻¹ and of symmetry T1u, has 678 km/mol for each formula unit, or 15.88 km/mol for each Å³."]}], "notes_on_the_results": {"notes": ["The Born charges, as means over directions and each element's atoms, are 2.72 for Hg and −1.36 for F. A flat surface's strongest phonon polariton, at which the permittivity is −1, lies at 312 cm⁻¹."]}, "run_times": {"this_property": ["Our DFT code, r²SCAN DFPT Γ-point phonons, permittivity and Born charges with their ground state (3 atoms, 8×8×8 k-mesh, further k-points of its own for the field's response): 23 s on 4 vCPUs (Intel Xeon)."]}}